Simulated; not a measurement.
{"formula": "Pd2Si", "space_group": "P-62m", "property": "sound speeds, the Debye temperature, and rough estimates of the thermal conductivity", "method": {"name": "Christoffel's equation for sound, starting from the crystal as relaxed in revPBE", "program": "dft", "run_in": "revPBE", "by_quantity": ["Debye temperature, longitudinal speed of sound, transverse speed of sound: revPBE, from the elastic constants"], "in_general": "The elastic constants, from strained cells in the ground state's own method, give the speeds and the Debye temperature. Cahill's model gives the conductivity of a glass, and Slack's formula a rough one for the crystal, with no scattering calculated and the anharmonicity guessed from Poisson's ratio. In our test on 51 measured crystals, with r²SCAN's elastic constants, Slack's was typically off by a factor of 2.6, either way. The ground state's own program gives the stresses. Our own scripts fit the elastic constants to them, and apply the published formulas."}, "values": {"longitudinal_sound_speed_of_a_polycrystal_in_km/s": 5.03, "shear_sound_speed_of_a_polycrystal_in_km/s": 2.27, "Debye_mean_of_the_sound_speeds_in_km/s": 2.49, "highest_sound_speed_in_any_direction_in_km/s": 5.41, "lowest_sound_speed_in_any_direction_in_km/s": 1.69, "acoustic_impedance_of_a_polycrystal_in_MRayl": 45.8, "Debye_temperature_from_the_elastic_constants_in_K": 303, "least_lattice_thermal_conductivity_at_300_K_by_Cahill's_model_in_W/(m_K)": 0.8, "lattice_thermal_conductivity_at_300_K_by_Slack's_formula_in_W/(m_K)": null}, "structure": {"cell": {"a": 6.548, "c": 3.549}, "sites": [["Pd", "3f", 0.394, 0, 0], ["Pd", "3g", 0.7353, 0, 0.5], ["Si", "1a", 0, 0, 0], ["Si", "2d", "1/3", "2/3", 0.5]], "relaxed_in": "revPBE", "starting_structure": "a measured one from the Crystallography Open Database"}, "notes_on_the_results": {"notes": ["Sound, from the elastic constants by the DFT code's revPBE: in a polycrystal 5.03 km/s lengthwise and 2.27 in shear, from a bulk modulus of 168 GPa, a shear modulus of 46.9 GPa and a density of 9.11 g/cm³. Its acoustic impedance is 45.8 MRayl.", "The three waves' speeds in km/s are 4.93, 3.16 and 1.88 along a; 4.45, 3.16 and 3.16 along c. Over all directions they range from 1.69 to 5.41.", "Debye temperature: 303 K, from a mean speed of 2.49 km/s, which is over the single crystal's directions and weights the slowest waves most.", "Cahill's model gives 0.80 W/(m K) at 300 K for the conductivity that its lattice would have as a glass, which is roughly the least that it could have.", "In revPBE it is a metal, whose electrons carry and scatter heat, so Slack's estimate is left out."]}, "run_times": {"this_calculation": ["revPBE relaxation in a fixed cell for the elastic constants, 4 runs (9 atoms, 2,299 k-points): from 21 s (4 steps) to 3.1 min (5 steps) on 16 vCPUs, summing to 5.5 min."]}}